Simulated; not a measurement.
{"formula": "CdGa4As4S", "space_group": "R3m", "property": "self-trapping of a carrier as a small polaron", "of": {"carrier": "electron"}, "method": {"name": "r²SCAN supercell at one k-point, searched from several distortions in PBEsol, with the carrier's self-interaction avoided by taking its energy from an orbital of the distorted, neutral cell and its forces from a run with a twentieth of it", "program": "VASP 6.6.1, with our DFT code for the permittivities", "known_error": "In 34 cases in oxides and halides, of which only three were free holes, it agreed with measurement on whether a carrier traps itself."}, "notes": ["A starting distortion around a single atom was calculated for Ga, and for no other element. A lower state may have been missed, since the starting structures covered three of the four sites of Ga.", "Only a few of the crystal's bonds and sites were distorted, so a trap elsewhere isn't ruled out."], "structure": {"cell": {"a": 4.02, "c": 49.762}, "sites": [["Cd", "3a", 0, 0, 0], ["Ga", "3a", 0, 0, 0.1997], ["Ga", "3a", 0, 0, 0.4016], ["Ga", "3a", 0, 0, 0.5984], ["Ga", "3a", 0, 0, 0.8006], ["As", "3a", 0, 0, 0.0521], ["As", "3a", 0, 0, 0.2492], ["As", "3a", 0, 0, 0.4512], ["As", "3a", 0, 0, 0.8502], ["S", "3a", 0, 0, 0.6447]], "relaxed_in": "r²SCAN", "starting_structure": "a calculated one from the Materials Project"}, "values": {"trapping_energy_eV": 0.0}, "ground_state": {"method": "r²SCAN", "program": "our DFT code", "energy_above_hull_meV_per_atom": 7, "magnetic_order": "none"}, "notes_on_the_results": {"notes": ["The supercell has 70 atoms, and its images lie 10.6 Å apart. In that cell, at one mean-value k-point, away from Γ, VASP relaxed four starting distortions with PBEsol, in which none bound the electron, and then the likeliest of them with r²SCAN. In r²SCAN, at that k-point, the undistorted cell's lowest empty orbital is 57% on Ga, 31% on As, 6% on Cd and 6% on S, counting only what lies within spheres about the atoms, which would miss much of it if it is s-like.", "No self-trapped electron was found. From the likeliest starting structure it spread too far to count as localised in both functionals, even when the forces that it exerts on the atoms were artificially increased. So the trapping energy is given as 0. A large polaron, wider than the cell, isn't ruled out.", "The remaining notes are on the crystal's structure and ground state.", "At its size, the gap in r²SCAN is typically 20 to 40% too narrow, by our tests, and can be under half the real one."]}, "run_times": {"this_property": ["Our DFT code, r²SCAN single point (10 atoms, 49 k-points): 11 s on 4 vCPUs (AMD EPYC).", "Our DFT code, r²SCAN DFPT Γ-point phonons, permittivity and Born charges with their ground state (10 atoms, 121 k-points, 484-point k-mesh for the density and further k-points of its own for the field's response): 3.7 min on 16 vCPUs (AMD EPYC).", "pydefect, finite-size charge corrections: 3 s on 4 vCPUs (AMD EPYC)."]}}